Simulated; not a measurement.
{"formula": "Hf6In5Sb", "space_group": "Cmmm", "property": "relaxed structure and formation energy", "method": {"name": "r²SCAN", "program": "dft", "known_error": "On alloys and other crystals with few anions or none in our tests, it missed measured formation enthalpies by 0.05 eV per atom and volumes by 1.5% on average. Its competing phases and elements may have used any of our builds. Put on one zero, their energies agreed within 0.13 meV per atom in nine of ten, but about one magnetic run in fifty ended in another state."}, "notes": ["A learned potential took the relaxation's first steps, and DFT finished it. No distortion of lower symmetry was looked for, except any that an order of spins or orbitals brings, so the crystal may be unstable against one.", "The values with spin–orbit coupling rest on a further run, with no atom moved. All the others leave it out.", "The hull is built from a list of measured and predicted phases of these elements, in the same method. Most of those were relaxed by a learned potential and then loosely by DFT, which in a few left the potential's cell as it was.", "In our tests the cohesive energies of 22 transition metals missed by 0.4 eV per atom on average, and a compound carries its elements' errors in proportion.", "The states at the Fermi level are averaged over about 0.1 eV.", "A label such as Hf1 counts that element's sites, in the structure's order.", "The formation energy is relative to hcp Hf, tetragonal In and rhombohedral Sb.", "Our list of phases has no other structure of this formula, so none was compared."], "structure": {"cell": {"a": 4.397, "b": 13.315, "c": 8.791}, "sites": [["Hf", "4k", 0, 0, 0.256], ["Hf", "8n", 0, 0.3341, 0.2495], ["In", "2b", 0.5, 0, 0], ["In", "4i", 0, 0.1659, 0], ["In", "4j", 0, 0.1734, 0.5], ["Sb", "2c", 0.5, 0, 0.5]], "relaxed_in": "r²SCAN", "before_relaxation": {"source": "a calculated one from the Alexandria database", "space_group": "Cmmm", "cell": {"a": 4.441, "b": 13.391, "c": 8.8}, "sites": [["Hf", "4k", 0, 0, 0.2569], ["Hf", "8n", 0, 0.3341, 0.2492], ["In", "2b", 0.5, 0, 0], ["In", "4i", 0, 0.1658, 0], ["In", "4j", 0, 0.1731, 0.5], ["Sb", "2c", 0.5, 0, 0.5]]}}, "values": {"formation_energy_eV_per_atom": -0.248, "energy_above_hull_meV_per_atom": 84, "cohesive_energy_eV_per_atom": 4.64, "band_gap_eV": 0.0, "states_at_fermi_level_per_eV_per_atom": 0.51, "unenhanced_sommerfeld_coefficient_mJ_per_K2_per_mol_of_atoms": 1.21, "density_g_per_cm3": 11.4, "volume_Å3_per_atom": 21.45, "magnetic_order": "none", "formation_energy_with_spin_orbit_eV_per_atom": -0.249, "band_gap_with_spin_orbit_eV": 0.0, "states_at_fermi_level_with_spin_orbit_per_eV_per_atom": 0.52, "dimensions_of_bonding": 3, "is_polar": false, "nearest_neighbours_Å": {"In–In": 3.0, "Hf–In": 3.07, "Hf–Sb": 3.07}, "neighbours": {"Hf1": "2 Sb at 3.07 Å, 4 Hf at 3.12 Å and 6 In at 3.15 Å [cuboctahedron]", "Hf2": "7 In (1 at 3.07, 5 at 3.11 and 1 at 3.14 Å), 4 Hf (2 at 3.12 and 2 at 3.14 Å) and 1 Sb at 3.12 Å [cuboctahedron]", "In1": "8 Hf (4 at 3.11 and 4 at 3.15 Å) and 4 In at 3.12 Å [cuboctahedron]", "In2": "8 Hf (4 at 3.11, 2 at 3.14 and 2 at 3.15 Å) and 4 In (2 at 3.12 and 2 at 3.14 Å) [cuboctahedron]", "In3": "2 In at 3.00 Å, 8 Hf (2 at 3.07, 4 at 3.11 and 2 at 3.15 Å) and 2 Sb at 3.19 Å [cuboctahedron]", "Sb": "8 Hf (4 at 3.07 and 4 at 3.12 Å) and 4 In at 3.19 Å [cuboctahedron]"}, "lowest_mixture_of_other_formulas": [{"formula": "HfIn", "space_group": "P4/mmm", "share_of_atoms": 0.472, "formation_energy_eV_per_atom": -0.257, "structure_is_by_analogy": true}, {"formula": "Hf5InSb2", "space_group": "I4/mcm", "share_of_atoms": 0.333, "formation_energy_eV_per_atom": -0.485, "structure_is_by_analogy": true}, {"formula": "Hf2In5", "space_group": "P4/mbm", "share_of_atoms": 0.194, "formation_energy_eV_per_atom": -0.251, "structure_is_from": "the Materials Project"}], "energy_above_that_mixture_meV_per_atom": 84}, "notes_on_the_results": {"notes": ["No lower state came from starting with parallel spins."]}, "run_times": {"relaxation_and_ground_state": ["The learned potential PET-MAD, first guess at the structure, which DFT may not use (12 atoms): 9 s on 4 vCPUs (Intel Xeon).", "r²SCAN single point, 4 runs (12 atoms): from 37 s (120 k-points, light settings) to 68 s (120 k-points, spin-polarised, light settings) on 4 vCPUs (Intel Xeon), summing to 3.2 min.", "r²SCAN single point (12 atoms, 400 k-points): 40 s on 16 vCPUs (Intel Xeon).", "r²SCAN relaxation (12 atoms, 144 k-points, 6 steps): 22 s on 16 vCPUs (Intel Xeon).", "r²SCAN single point with band energies (12 atoms, 162 k-points, bands at 166 k-points): 25 s on 16 vCPUs (Intel Xeon).", "r²SCAN single point with density of states (12 atoms, 96 k-points, 768-point k-mesh for the density of states): 25 s on 16 vCPUs (Intel Xeon).", "r²SCAN+SOC single point with density of states (12 atoms, 96 k-points, 768-point k-mesh for the density of states): 1.7 min on 16 vCPUs (Intel Xeon).", "Together these used 70 vCPU-minutes."]}}